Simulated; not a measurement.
{"property": "core-level binding energies and their shifts (XPS)", "surface": "bare α-Al₂O₃(0001)", "species": "N2 (nitrogen), adsorbed whole. 1 of its N is bonded to 1 Al of the surface.", "structure_from": "r²SCAN+rVV10 in our DFT code relaxed it, after a search with a learned potential. It's the lowest structure found in which the adsorbate stays whole, and its reactions, which may lead lower, weren't searched for. In that functional it lies at -0.49 eV from the clean slab and the free adsorbate.", "series": ["Core levels after adsorption of light diatomic gases on bare α-Al₂O₃(0001), changing the molecule", "Core levels after adsorption of N2 on bare oxides, changing the oxide", "Core levels after adsorption of N2 on α-Al₂O₃(0001), changing how the surface is ended"], "slab": "The slab was cut from the bulk crystal, with 4 Al–O₃–Al layers, of which the lowest is held. Its back is bare and relaxed. Here its cell has 56 Al, 84 O and 2 N in all, on 1.37 nm², which makes 0.73 of the added species per nm².", "definition": "A binding energy is the energy that takes one electron out of that atom's core shell, with the other electrons relaxed and the nuclei held, as in the main line of an X-ray photoelectron spectrum (XPS). It counts from the clean face's vacuum level, with the substrate's own lines held where they are on the clean face, as spectra are aligned in practice. A measured spectrum counts from the sample's Fermi level, and so lies several eV lower, so it's the distances between the lines here, the substrate's included, that compare with one. A shift is this line less the other, so that a positive one is a higher binding energy. Its initial-state part is the change in the depth of the shell's Kohn–Sham level without a hole, and its final-state part is the rest, which is negative where the hole is better screened. Satellites, multiplets and vibrations are left out.", "method": "Plane-wave PAW DFT in VASP 6.6.1, in r²SCAN, HSE06 and PBEsol, all on that one structure, with a cutoff of 450 eV, real-space projectors, Gaussian smearing of 0.05 eV, the Γ point, and the Coulomb kernel cut off across the vacuum. The PAW files are Al_GW, O and N_GW. Each energy is the difference of two self-consistent total energies, with and without the hole (ΔSCF). The hole is spherical and has no spin, and the rest of the core is frozen. The runs have no spin. The electron leaves the slab. Our own classical correction turns the thin slab, with a hole in every cell, into a thick solid with one hole. It treats the hole as a charge in a layered dielectric (after Komsa and Pasquarello, Phys. Rev. Lett. 110, 095505, 2013), whose permittivity is the slab's own answer to a field in r²SCAN. With a hole the bands' fillings are held, with few or no empty bands, so VASP's warnings of too few bands and of their order are expected. The energy is minimised until a step gains under 3 meV, or for at most 16 steps (twice, if those still gain over 30), in PBEsol from the ground state's orbitals, and then in each other functional from the last one's. That aims at the state which grows out of the ground state, though where the hole pulls an empty level down, electrons can drift into it. Charges are Bader's, from critic2, and count the hole's own. They're only a rough guide to a shift, since a hole makes its atom's basin swell, and the border between two atoms of one element moves easily. So a species' gain of Bader electrons overstates what the hole draws from the slab, most of all where its atom is bonded to the surface. A bond here is a distance within about 0.4 Å of the sum of two covalent radii.", "scale": "The calculation gives only differences, so each functional is made to match one measured line of each element, which no shift depends on: N 1s at 405.52 eV in NH3 gas (as given by Jana and Herbert, 2023); Al 2p3/2 at 72.7 eV from the Fermi level in aluminium (as given by Preobrajenski et al., 2021), with HSE06 made to match r²SCAN on AlCl3 gas instead; O 1s at 539.9 eV in H2O gas (as given by Ozaki et al., 2016). ", "known_errors": "Our lab check was on OH, water and small molecules on oxides, half of them on TiO₂. r²SCAN missed 14 measured shifts between two lines of one element in one sample by 0.30 eV on average, or 11% of their mean size (HSE06 by 0.31 eV and PBEsol by 0.29 eV), and by 1.1 at most, and had the right sign in 14 of the 14 of 0.2 eV or more. It missed 4 distances between lines of unlike elements by 0.34 eV on average, or 0.16% (HSE06 by 0.26 eV and PBEsol by 0.53 eV), and by 0.5 at most. That met our own marks. The scale of Al is set in a metallic crystal, and carries over to other materials less well. On such scales r²SCAN's binding energies of gases were off from measurements by -0.1 to +0.1 eV for Sn, -1.2 to -0.3 eV for Ti, -1.1 to -0.3 eV for Cr, +0.3 to +0.4 eV for Fe and +0.2 to +0.9 eV for Co (at most 0.3%), and no other element was tested. A distance between such a line and another element's has that error too, and shifts between like compounds should be surer. On the molecules by which we chose the PAW files, r²SCAN's shifts differed on average from those of all-electron PySCF, whose whole core relaxes, by 0.04 eV for N (1%; 8 molecules; 0.02 eV in the final-state part alone), 0.15 eV for Al (6%; 6 molecules; 0.09 eV in the final-state part alone) and 0.03 eV for O (2%; 8 molecules; 0.05 eV in the final-state part alone). In tests on a few insulators and semiconductors, a line moved by 0.03 eV on average and 0.16 at most with the holes twice as far apart, at the same coverage (21 holes, in PBEsol); by 0.03 eV on average and 0.10 at most with a thicker slab (9 holes, in PBEsol); by 0.01 eV on average and 0.08 at most with a finer k-mesh (15 holes, in PBEsol); by 0.03 eV on average and 0.13 at most with a cutoff of 600 eV and exact projectors (9 holes, in r²SCAN). Between our thin slabs of one compound, the distance of the substrate's own lines from each other varies by up to about 0.4 eV (0.7 in SrTiO₃). No shift of a surface species from a free molecule was checked against measurements, and such a one also has the error of the face's vacuum level. The lines are for this coverage, and include the field of the species in the other cells. In three PBEsol tests outside metals, a quarter of the coverage moved a line by 0.14 to 0.37 eV, or 14 to 27% of the species' change to the vacuum level. A line also depends on its structure: bonds 0.02 Å shorter moved one molecule's Hf 4f by 0.22 eV.", "substrate": {"about": "Its own lines are of a hole on one atom near the clean slab's middle, which is only 3 Å under its outermost atoms, moved by their initial-state shifts to the mean of that element's atoms there.", "binding_energy_eV": {"Al 2p3/2": {"r²SCAN": 78.69, "HSE06": 78.57, "PBEsol": 78.47}, "O 1s": {"r²SCAN": 535.34, "HSE06": 535.24, "PBEsol": 535.46}}, "electronic_permittivity_in_the_slab's_middle_in_r²SCAN": 3.2, "change_of_the_vacuum_level_from_the_clean_face's_in_r²SCAN_eV": -0.34}, "lines": [{"line": "N 1s", "atom": "N1", "which_is": "N in N2, bonded to N, and to Al of the surface", "atoms_like_it_with_itself": 1, "bond_lengths_ang": {"N": [1.09], "surface Al": [2.12]}, "height_over_the_clean_face's_outermost_heavy_atom_ang": 2.3, "binding_energy_eV": {"r²SCAN": null, "HSE06": null, "PBEsol": null}}, {"line": "N 1s", "atom": "N2", "which_is": "N in N2, bonded to N", "atoms_like_it_with_itself": 1, "bond_lengths_ang": {"N": [1.09]}, "height_over_the_clean_face's_outermost_heavy_atom_ang": 3.4, "binding_energy_eV": {"r²SCAN": null, "HSE06": null, "PBEsol": null}}, {"line": "Al 2p3/2", "atom": "Al3", "which_is": "surface Al bonded to 3 O, and to N of the species", "atoms_like_it_with_itself": 1, "bond_lengths_ang": {"O": [1.7, 1.7, 1.7], "species N": [2.12]}, "height_over_the_clean_face's_outermost_heavy_atom_ang": 0.2, "binding_energy_eV": {"r²SCAN": 78.99, "HSE06": 78.94, "PBEsol": 78.86}, "shifts": [{"from": "the substrate's own line", "eV": {"r²SCAN": 0.3, "HSE06": 0.37, "PBEsol": 0.39}, "initial-state_part_in_r²SCAN_eV": -0.18, "final-state_part_in_r²SCAN_eV": 0.48}], "in_r²SCAN": {"bader_charge_without_and_with_the_hole_e": [2.47, 2.95], "correction_for_the_hole's_images_already_included_eV": 2.19}}], "agreement_of_the_functionals": {"shifts_whose_sign_they_agree_on": 1, "shifts_whose_sign_they_disagree_on": 0, "their_mean_span": "0.09 eV, or 29% of the shifts' mean size"}, "clean_face's_top_atoms'_binding_energies_in_r²SCAN_eV": ["Al bonded to 3 O, 0.0 Å deep: 79.04", "Al bonded to 6 O, 1.0 Å deep: 78.19", "Al bonded to 6 O, 1.3 Å deep: 78.65"], "structure": {"about": "In Å, with z along the outward normal. The atoms with lines are numbered, and the rest of the species and the slab's nearest atoms follow.", "cell_ang": [[12.576, 0.0, 0.0], [-6.288, 10.891, 0.0], [0.0, 0.0, 21.0]], "atoms": ["N1 0.00 0.00 0.00", "N2 -0.01 0.01 1.09", "Al3 0.00 -0.01 -2.12", "O 1.57 -0.60 -2.44", "O -0.27 1.63 -2.44", "O -1.28 -1.07 -2.44", "O -1.51 0.62 -4.59", "O 0.22 -1.64 -4.59", "O 1.31 0.99 -4.59", "Al -0.89 -2.59 -3.30", "Al -1.78 2.05 -3.30", "Al 2.69 0.51 -3.30", "O -2.91 0.95 -2.42", "O 0.62 -3.02 -2.42", "O 2.30 2.03 -2.42", "Al 1.79 -2.08 -3.58", "Al 0.90 2.57 -3.58", "Al -2.68 -0.53 -3.58", "Al 0.00 -0.01 -5.45"]}, "run_times": ["the ground state of a slab in VASP, in PBEsol and then r²SCAN and then HSE06, with its answer to a field (142 atoms): 988 s on 16 vCPUs (AMD EPYC).", "a core hole of a slab in VASP, in PBEsol and then r²SCAN and then HSE06, 3 runs (142 atoms): 997 to 2,152 s each on 16 vCPUs (AMD EPYC, Intel Xeon)."]}